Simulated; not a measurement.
{"material": "amorphous Al₂O₃ on GaAs", "family": "amorphous oxides melted in DFT on cubic channels", "design": {"channel": "GaAs", "host": "Al", "guest": null, "share": 0.5, "nitrogen": 0}, "what": "one periodic stack of amorphous Al₂O₃ and GaAs(001), with two interfaces", "formula": "Al62Ga48As40O105", "method": "A stack is periodic, with two abrupt interfaces on GaAs(001), and has no native oxide, interlayer, hydrogen or fixed charge. Both of the channel's faces end in Ga. The insulator has just enough extra anions to take the electrons of the faces' cut bonds. The insulator was first melted and quenched between the faces by the learned potential PET-MAD. It was melted again by Langevin dynamics in r²SCAN (420 eV, Γ point, steps of 3 fs, every mass set to 25 u), for 3.6 ps at 4500 K, and cooled over 8.1 ps. The channel was held as the potential had left it, and its outer three planes were freed below 1100 K. Then r²SCAN relaxed it for up to about eight steps at one k-point, with the channel's inner planes held, and lined up the two sides by the potentials at their atoms. The insulator's edges are medians over 6 cells of the glass alone, which PET-MAD quenched and r²SCAN relaxed. They are from PBE0 with 1/ε∞ of exact exchange, in one snapshot of PET-MAD's zero-point and 300 K vibrations. The channel's edges are HSE06's at r²SCAN's lattice, with the valence edge raised as spin–orbit coupling raises r²SCAN's. The code is our DFT code, but for the channel's lattice and spin–orbit shift and the glass's ε∞, which are VASP's.", "check_against_measurements": {"summary": "This method failed its check, on eight pairs whose measured values were already known, all by internal photoemission in one group. The insulator's conduction edge over the channel's valence edge was 0.46 eV off about its mean miss (root mean square), where 0.35 was asked. The same stacks gave about 0.6 without the DFT melt, and one value for every pair would give 0.22. The edge lay 0.4 eV too low on silicon, on average, with ZrO₂'s 0.9 eV too low, and 0.4 eV too high on Ge and GaAs. Barriers for holes weren't scored. The channel's gap, which the barrier for electrons subtracts, is unchecked, as are the density, the permittivity and the bonds.", "properties": {}}, "caveats": ["The channel's faces keep much of the shape that the potential gave them. In trials, about three quarters of silicon's bonds to the insulator outlasted the DFT melt, and a third of Ge's and GaAs's. A silica-rich glass may melt only in part, as half or more of a silica layer's bonds outlasted it too.", "A stack has a gap if r²SCAN gives it over 0.3 eV at its one k-point. The others are averaged in, and the mean is unsound if they are the majority.", "By our own rule, a cell is partly crystallised if its cations' strongest Bragg peak is over half a perfect crystal's. Glassy ones have 0.15 to 0.4 of it, and some lie between.", "The hybrid's gaps of these glasses can miss those of real films by about 2 eV either way. Silica's is 9.9 eV against a measured 8.9 (Afanas'ev and Stesmans, 2000)."], "against_photoemission": "In this design's mean, the insulator's conduction edge over the channel's valence edge is 0.31 eV above one group's measured value, and the barrier for holes is 0.88 eV above what follows from that group's gap of the insulator. Without the DFT melt, the insulator's conduction edge over the channel's valence edge is 0.15 eV above one group's measured value, and the barrier for holes is 1.05 eV above what follows from that group's gap of the insulator.", "this_stack": {"electron_barrier_ev": 2.574, "hole_barrier_ev": 3.445, "r2scan_gap_at_one_k_point_ev": 1.752}, "mean_of_all_stacks": {"electron_barrier_ev": 2.508, "hole_barrier_ev": 3.51, "percent_with_a_gap": 100.0}, "partly_crystallised": false, "strongest_bragg_peak_of_the_cations": 0.216, "mean_atom_of_the_channel_faces": {"bonds_to_insulator_anions": 2.0, "bonds_to_insulator_cations": 0.312, "bonds_along_the_face": 0.0, "share_with_under_four_bonds": 0.0}, "largest_force_left_ev_angstrom": 0.145, "without_the_dft_melt": {"electron_barrier_ev": 2.29, "hole_barrier_ev": 3.728}, "share_of_face_bonds_that_outlasted_the_dft_melt": 0.39, "share_of_insulator_bonds_that_outlasted_it": 0.09, "oxygen_oxygen_bonds": 0, "structure_from_learned_potential": {"lattice_angstrom": [[11.336, 0.0, 0.0], [0.0, 11.336, 0.0], [0.0, 0.0, 31.093]], "sites_fractional": [["Ga", 0.021, 0.026, 0.4491], ["Ga", 0.2169, 0.2501, 0.4602], ["Ga", 0.9517, 0.4706, 0.4559], ["Ga", 0.2732, 0.7716, 0.4533], ["Ga", 0.4997, 0.0134, 0.4619], ["Ga", 0.7543, 0.2279, 0.4611], ["Ga", 0.513, 0.518, 0.4495], ["Ga", 0.7416, 0.7346, 0.4445], ["As", 0.1091, 0.3758, 0.4108], ["As", 0.3668, 0.1333, 0.4169], ["As", 0.1305, 0.8784, 0.409], ["As", 0.3705, 0.6262, 0.4082], ["As", 0.6279, 0.3649, 0.4143], ["As", 0.8742, 0.1266, 0.4075], ["As", 0.6187, 0.8821, 0.4112], ["As", 0.8748, 0.6151, 0.4051], ["Ga", 0.9973, 0.2498, 0.3628], ["Ga", 0.2534, 0.0057, 0.3653], ["Ga", 0.0041, 0.7514, 0.3641], ["Ga", 0.2444, 0.4967, 0.365], ["Ga", 0.4972, 0.2484, 0.3676], ["Ga", 0.7479, 0.9977, 0.3646], ["Ga", 0.5017, 0.7521, 0.3644], ["Ga", 0.7425, 0.491, 0.3638], ["As", 0.125, 0.125, 0.319], ["As", 0.375, 0.375, 0.319], ["As", 0.125, 0.625, 0.319], ["As", 0.375, 0.875, 0.319], ["As", 0.625, 0.125, 0.319], ["As", 0.875, 0.375, 0.319], ["As", 0.625, 0.625, 0.319], ["As", 0.875, 0.875, 0.319], ["Ga", 0.0, 0.0, 0.2735], ["Ga", 0.25, 0.25, 0.2735], ["Ga", 0.0, 0.5, 0.2735], ["Ga", 0.25, 0.75, 0.2735], ["Ga", 0.5, 0.0, 0.2735], ["Ga", 0.75, 0.25, 0.2735], ["Ga", 0.5, 0.5, 0.2735], ["Ga", 0.75, 0.75, 0.2735], ["As", 0.125, 0.375, 0.2279], ["As", 0.375, 0.125, 0.2279], ["As", 0.125, 0.875, 0.2279], ["As", 0.375, 0.625, 0.2279], ["As", 0.625, 0.375, 0.2279], ["As", 0.875, 0.125, 0.2279], ["As", 0.625, 0.875, 0.2279], ["As", 0.875, 0.625, 0.2279], ["Ga", 0.0, 0.25, 0.1823], ["Ga", 0.25, 0.0, 0.1823], ["Ga", 0.0, 0.75, 0.1823], ["Ga", 0.25, 0.5, 0.1823], ["Ga", 0.5, 0.25, 0.1823], ["Ga", 0.75, 0.0, 0.1823], ["Ga", 0.5, 0.75, 0.1823], ["Ga", 0.75, 0.5, 0.1823], ["As", 0.125, 0.125, 0.1367], ["As", 0.375, 0.375, 0.1367], ["As", 0.125, 0.625, 0.1367], ["As", 0.375, 0.875, 0.1367], ["As", 0.625, 0.125, 0.1367], ["As", 0.875, 0.375, 0.1367], ["As", 0.625, 0.625, 0.1367], ["As", 0.875, 0.875, 0.1367], ["Ga", 0.0021, 0.003, 0.0896], ["Ga", 0.2507, 0.2534, 0.0915], ["Ga", 0.004, 0.4957, 0.0912], ["Ga", 0.2528, 0.7524, 0.0908], ["Ga", 0.5089, 0.9937, 0.091], ["Ga", 0.7569, 0.2478, 0.0922], ["Ga", 0.5008, 0.5068, 0.0886], ["Ga", 0.7507, 0.7474, 0.0895], ["As", 0.1387, 0.3838, 0.0439], ["As", 0.3882, 0.1315, 0.0495], ["As", 0.1335, 0.8858, 0.0433], ["As", 0.3815, 0.6443, 0.0431], ["As", 0.6456, 0.3796, 0.0468], ["As", 0.8836, 0.1339, 0.0424], ["As", 0.637, 0.8777, 0.0412], ["As", 0.879, 0.6182, 0.0453], ["Ga", 0.9934, 0.2816, 0.9989], ["Ga", 0.2751, 0.011, 0.0015], ["Ga", 0.033, 0.7245, 0.0067], ["Ga", 0.2543, 0.5241, 0.9958], ["Ga", 0.5511, 0.2183, 0.0091], ["Ga", 0.7638, 0.0079, 0.9951], ["Ga", 0.4801, 0.7993, 0.993], ["Ga", 0.7797, 0.4795, 0.9928], ["Al", 0.3584, 0.4317, 0.535], ["O", 0.3982, 0.7356, 0.6546], ["Al", 0.5381, 0.5674, 0.8207], ["O", 0.8155, 0.898, 0.7121], ["O", 0.6387, 0.2516, 0.6489], ["O", 0.1211, 0.9343, 0.8125], ["O", 0.6135, 0.4354, 0.8104], ["O", 0.9599, 0.7217, 0.9553], ["Al", 0.6029, 0.0887, 0.6297], ["Al", 0.4501, 0.8642, 0.5324], ["Al", 0.5254, 0.4355, 0.9372], ["Al", 0.1346, 0.9353, 0.871], ["Al", 0.1513, 0.5657, 0.608], ["Al", 0.7603, 0.8443, 0.8547], ["Al", 0.726, 0.5864, 0.8985], ["O", 0.8478, 0.369, 0.6739], ["O", 0.6717, 0.5134, 0.9459], ["Al", 0.8775, 0.879, 0.5277], ["Al", 0.3018, 0.6766, 0.8432], ["Al", 0.0995, 0.2409, 0.5943], ["O", 0.5732, 0.9206, 0.6164], ["O", 0.7694, 0.0676, 0.6362], ["Al", 0.8233, 0.9373, 0.6606], ["O", 0.3969, 0.5061, 0.9596], ["O", 0.9738, 0.1388, 0.5674], ["O", 0.0295, 0.5773, 0.7278], ["O", 0.2302, 0.2874, 0.6217], ["O", 0.1826, 0.4355, 0.9411], ["Al", 0.6332, 0.1816, 0.9238], ["Al", 0.1212, 0.4534, 0.5279], ["O", 0.4275, 0.7668, 0.8452], ["O", 0.7761, 0.809, 0.6333], ["Al", 0.2047, 0.9345, 0.7009], ["Al", 0.4133, 0.1111, 0.6784], ["O", 0.3752, 0.2491, 0.6969], ["Al", 0.0337, 0.4059, 0.9235], ["O", 0.2185, 0.6231, 0.6548], ["O", 0.5523, 0.2956, 0.9574], ["Al", 0.9684, 0.2803, 0.6954], ["O", 0.1481, 0.7166, 0.5903], ["O", 0.9973, 0.5467, 0.5118], ["Al", 0.5241, 0.7544, 0.8895], ["O", 0.227, 0.2416, 0.8718], ["Al", 0.0748, 0.4347, 0.7476], ["O", 0.1596, 0.6505, 0.9758], ["Al", 0.6627, 0.3028, 0.5956], ["Al", 0.1033, 0.6679, 0.9207], ["Al", 0.6719, 0.831, 0.5845], ["Al", 0.1234, 0.6733, 0.6984], ["Al", 0.133, 0.2989, 0.8316], ["O", 0.0605, 0.1919, 0.8012], ["O", 0.9141, 0.408, 0.9684], ["O", 0.915, 0.0403, 0.7794], ["Al", 0.368, 0.5971, 0.6844], ["Al", 0.9076, 0.6386, 0.758], ["Al", 0.8501, 0.9049, 0.7652], ["O", 0.2005, 0.14, 0.5661], ["O", 0.9717, 0.9771, 0.503], ["Al", 0.3064, 0.4984, 0.775], ["O", 0.2512, 0.6219, 0.8934], ["Al", 0.8927, 0.2048, 0.7757], ["Al", 0.9146, 0.8227, 0.9174], ["Al", 0.1947, 0.7983, 0.5442], ["O", 0.3579, 0.9758, 0.7006], ["O", 0.6107, 0.8635, 0.8645], ["O", 0.5037, 0.9342, 0.7757], ["O", 0.6097, 0.3234, 0.7277], ["O", 0.184, 0.8786, 0.6471], ["O", 0.5167, 0.001, 0.5239], ["O", 0.6022, 0.4419, 0.5929], ["Al", 0.2783, 0.7762, 0.6226], ["Al", 0.5347, 0.3272, 0.7799], ["Al", 0.9431, 0.4986, 0.8523], ["O", 0.7369, 0.8501, 0.7992], ["Al", 0.6632, 0.078, 0.5291], ["O", 0.0469, 0.2503, 0.9431], ["Al", 0.8886, 0.4334, 0.6253], ["O", 0.821, 0.3382, 0.5848], ["Al", 0.3691, 0.0222, 0.9209], ["Al", 0.4617, 0.2538, 0.8687], ["Al", 0.6224, 0.6685, 0.7284], ["O", 0.6038, 0.6933, 0.6125], ["O", 0.3698, 0.4485, 0.6659], ["O", 0.8713, 0.3533, 0.4846], ["O", 0.3853, 0.8665, 0.4803], ["O", 0.1244, 0.3589, 0.6992], ["O", 0.8745, 0.929, 0.8732], ["O", 0.7913, 0.1748, 0.5176], ["O", 0.1783, 0.4148, 0.7909], ["Al", 0.5078, 0.9413, 0.7221], ["O", 0.7843, 0.6528, 0.719], ["O", 0.2731, 0.5889, 0.7305], ["Al", 0.897, 0.2763, 0.5375], ["O", 0.2558, 0.1042, 0.9511], ["Al", 0.7292, 0.2724, 0.6946], ["O", 0.9611, 0.9607, 0.6327], ["O", 0.0291, 0.4816, 0.6141], ["O", 0.8099, 0.5685, 0.632], ["O", 0.5598, 0.0581, 0.6881], ["O", 0.234, 0.5069, 0.5639], ["O", 0.7403, 0.6003, 0.5481], ["O", 0.0468, 0.3316, 0.5491], ["Al", 0.717, 0.3516, 0.8442], ["O", 0.1646, 0.8019, 0.7286], ["O", 0.6312, 0.1143, 0.4722], ["O", 0.5288, 0.7415, 0.9431], ["O", 0.9237, 0.5502, 0.8017], ["O", 0.9992, 0.7281, 0.6608], ["Al", 0.154, 0.1684, 0.9147], ["O", 0.6336, 0.6247, 0.4667], ["O", 0.4662, 0.2336, 0.8142], ["O", 0.3913, 0.9293, 0.9694], ["O", 0.9602, 0.3357, 0.7505], ["O", 0.869, 0.9523, 0.9523], ["O", 0.4207, 0.411, 0.7551], ["O", 0.338, 0.8198, 0.5696], ["O", 0.9325, 0.7705, 0.5657], ["O", 0.3813, 0.5546, 0.82], ["O", 0.1825, 0.6934, 0.8111], ["O", 0.0688, 0.8077, 0.8945], ["Al", 0.5994, 0.6252, 0.5213], ["O", 0.6384, 0.103, 0.9768], ["O", 0.2413, 0.3891, 0.4962], ["Al", 0.261, 0.3358, 0.6736], ["O", 0.8392, 0.759, 0.4928], ["O", 0.5761, 0.8056, 0.7031], ["O", 0.0024, 0.2158, 0.6421], ["Al", 0.0886, 0.0574, 0.5366], ["Al", 0.3343, 0.2021, 0.588], ["O", 0.782, 0.153, 0.9106], ["O", 0.5738, 0.7704, 0.5387], ["O", 0.5274, 0.5656, 0.7017], ["O", 0.0079, 0.5563, 0.8999], ["O", 0.5807, 0.6808, 0.7836], ["O", 0.1877, 0.7193, 0.4983], ["Al", 0.5402, 0.7927, 0.6483], ["Al", 0.8941, 0.0551, 0.9067], ["O", 0.123, 0.1267, 0.4833], ["O", 0.4267, 0.1194, 0.6224], ["O", 0.6284, 0.1591, 0.5764], ["O", 0.7955, 0.4706, 0.8701], ["O", 0.4226, 0.3987, 0.8911], ["Al", 0.8456, 0.6937, 0.6646], ["O", 0.4738, 0.5247, 0.5122], ["O", 0.8005, 0.7241, 0.8905], ["Al", 0.56, 0.8318, 0.8091], ["O", 0.0528, 0.0586, 0.8947], ["Al", 0.8873, 0.65, 0.532], ["O", 0.5886, 0.6137, 0.8723], ["Al", 0.1109, 0.7992, 0.7831], ["Al", 0.482, 0.3946, 0.7024], ["Al", 0.0726, 0.0523, 0.7792], ["O", 0.0235, 0.3672, 0.8643], ["Al", 0.9141, 0.1034, 0.6183], ["O", 0.1131, 0.9188, 0.5625], ["Al", 0.0438, 0.8369, 0.6135], ["O", 0.7879, 0.2589, 0.8101], ["O", 0.617, 0.2929, 0.8813], ["Al", 0.6814, 0.566, 0.6014], ["O", 0.4803, 0.1232, 0.9033], ["O", 0.4051, 0.3019, 0.5558], ["Al", 0.3057, 0.4834, 0.9128], ["O", 0.1279, 0.0425, 0.7275], ["O", 0.8432, 0.1842, 0.7171], ["O", 0.7469, 0.9388, 0.5496], ["O", 0.9558, 0.7836, 0.7723], ["O", 0.2805, 0.9533, 0.8841]]}, "structure_after_r2scan_melt": {"lattice_angstrom": [[11.336, 0.0, 0.0], [0.0, 11.336, 0.0], [0.0, 0.0, 31.093]], "sites_fractional": [["Ga", 0.0013, 0.0164, 0.4557], ["Ga", 0.2275, 0.2247, 0.4625], ["Ga", 0.9765, 0.4675, 0.4523], ["Ga", 0.2544, 0.7721, 0.4519], ["Ga", 0.4999, 0.9815, 0.458], ["Ga", 0.755, 0.2652, 0.4613], ["Ga", 0.5103, 0.5134, 0.4594], ["Ga", 0.7564, 0.7065, 0.4674], ["As", 0.1241, 0.3625, 0.4111], ["As", 0.3727, 0.1154, 0.4156], ["As", 0.1149, 0.8824, 0.4079], ["As", 0.3694, 0.6229, 0.4144], ["As", 0.617, 0.3729, 0.4145], ["As", 0.8596, 0.1261, 0.4134], ["As", 0.6395, 0.8581, 0.4184], ["As", 0.8714, 0.6157, 0.4103], ["Ga", 0.996, 0.2476, 0.3657], ["Ga", 0.2485, 0.0027, 0.3649], ["Ga", 0.9952, 0.7472, 0.3642], ["Ga", 0.2489, 0.4969, 0.3672], ["Ga", 0.4927, 0.2456, 0.3674], ["Ga", 0.7433, 0.9921, 0.3667], ["Ga", 0.5052, 0.7477, 0.368], ["Ga", 0.7434, 0.4933, 0.3656], ["As", 0.125, 0.125, 0.319], ["As", 0.375, 0.375, 0.319], ["As", 0.125, 0.625, 0.319], ["As", 0.375, 0.875, 0.319], ["As", 0.625, 0.125, 0.319], ["As", 0.875, 0.375, 0.319], ["As", 0.625, 0.625, 0.319], ["As", 0.875, 0.875, 0.319], ["Ga", 0.0, 0.0, 0.2735], ["Ga", 0.25, 0.25, 0.2735], ["Ga", 0.0, 0.5, 0.2735], ["Ga", 0.25, 0.75, 0.2735], ["Ga", 0.5, 0.0, 0.2735], ["Ga", 0.75, 0.25, 0.2735], ["Ga", 0.5, 0.5, 0.2735], ["Ga", 0.75, 0.75, 0.2735], ["As", 0.125, 0.375, 0.2279], ["As", 0.375, 0.125, 0.2279], ["As", 0.125, 0.875, 0.2279], ["As", 0.375, 0.625, 0.2279], ["As", 0.625, 0.375, 0.2279], ["As", 0.875, 0.125, 0.2279], ["As", 0.625, 0.875, 0.2279], ["As", 0.875, 0.625, 0.2279], ["Ga", 0.0, 0.25, 0.1823], ["Ga", 0.25, 0.0, 0.1823], ["Ga", 0.0, 0.75, 0.1823], ["Ga", 0.25, 0.5, 0.1823], ["Ga", 0.5, 0.25, 0.1823], ["Ga", 0.75, 0.0, 0.1823], ["Ga", 0.5, 0.75, 0.1823], ["Ga", 0.75, 0.5, 0.1823], ["As", 0.125, 0.125, 0.1367], ["As", 0.375, 0.375, 0.1367], ["As", 0.125, 0.625, 0.1367], ["As", 0.375, 0.875, 0.1367], ["As", 0.625, 0.125, 0.1367], ["As", 0.875, 0.375, 0.1367], ["As", 0.625, 0.625, 0.1367], ["As", 0.875, 0.875, 0.1367], ["Ga", 0.0049, 0.9988, 0.0894], ["Ga", 0.2487, 0.2507, 0.0877], ["Ga", 0.0016, 0.5015, 0.0905], ["Ga", 0.2496, 0.754, 0.0879], ["Ga", 0.4978, 0.0017, 0.0899], ["Ga", 0.7556, 0.2482, 0.0919], ["Ga", 0.4979, 0.5037, 0.0893], ["Ga", 0.7452, 0.7565, 0.0891], ["As", 0.1224, 0.3829, 0.0392], ["As", 0.3729, 0.1233, 0.0408], ["As", 0.1174, 0.8722, 0.0392], ["As", 0.3827, 0.6345, 0.0393], ["As", 0.6334, 0.3785, 0.049], ["As", 0.885, 0.1352, 0.0464], ["As", 0.629, 0.8876, 0.0386], ["As", 0.8637, 0.6199, 0.0434], ["Ga", 0.9714, 0.2804, 0.9939], ["Ga", 0.2618, 0.9825, 0.9948], ["Ga", 0.9983, 0.7186, 0.996], ["Ga", 0.2408, 0.5237, 0.9943], ["Ga", 0.5388, 0.228, 0.0077], ["Ga", 0.7639, 0.0175, 0.9954], ["Ga", 0.4795, 0.7975, 0.9908], ["Ga", 0.7529, 0.4847, 0.9956], ["Al", 0.3693, 0.3643, 0.5483], ["O", 0.1792, 0.583, 0.7073], ["Al", 0.1568, 0.1729, 0.9295], ["O", 0.0385, 0.769, 0.7264], ["O", 0.6913, 0.0451, 0.7429], ["O", 0.6667, 0.9839, 0.6491], ["O", 0.5061, 0.5707, 0.8964], ["O", 0.9183, 0.7399, 0.9422], ["Al", 0.6155, 0.5415, 0.5355], ["Al", 0.3703, 0.0806, 0.5669], ["Al", 0.2931, 0.3485, 0.9123], ["Al", 0.3094, 0.6768, 0.7878], ["Al", 0.989, 0.9988, 0.618], ["Al", 0.7207, 0.79, 0.8332], ["Al", 0.6168, 0.6647, 0.9169], ["O", 0.9178, 0.2694, 0.8863], ["O", 0.6538, 0.5431, 0.9524], ["Al", 0.0716, 0.9358, 0.7171], ["Al", 0.6762, 0.6996, 0.749], ["Al", 0.3133, 0.0827, 0.7233], ["O", 0.3733, 0.682, 0.7335], ["O", 0.5961, 0.0874, 0.4843], ["Al", 0.0716, 0.7762, 0.6224], ["O", 0.3239, 0.4914, 0.9435], ["O", 0.1568, 0.0678, 0.7145], ["O", 0.0502, 0.308, 0.7287], ["O", 0.2238, 0.8202, 0.6266], ["O", 0.5261, 0.0758, 0.9074], ["Al", 0.5188, 0.9316, 0.8941], ["Al", 0.8686, 0.5798, 0.6722], ["O", 0.2865, 0.322, 0.8056], ["O", 0.8664, 0.0878, 0.6068], ["Al", 0.8894, 0.7907, 0.7387], ["Al", 0.13, 0.5278, 0.6585], ["O", 0.4616, 0.085, 0.7359], ["Al", 0.8881, 0.6619, 0.893], ["O", 0.5638, 0.6128, 0.5823], ["O", 0.2939, 0.0739, 0.7922], ["Al", 0.1042, 0.0414, 0.5331], ["O", 0.3829, 0.3503, 0.6045], ["O", 0.4366, 0.2057, 0.5405], ["Al", 0.1371, 0.6946, 0.92], ["O", 0.4357, 0.3508, 0.8856], ["Al", 0.3479, 0.5798, 0.8956], ["O", 0.1242, 0.6326, 0.9722], ["Al", 0.3385, 0.9193, 0.6418], ["Al", 0.1796, 0.4375, 0.8175], ["Al", 0.8638, 0.8707, 0.5458], ["Al", 0.2244, 0.1822, 0.8241], ["Al", 0.8981, 0.1303, 0.9103], ["O", 0.3443, 0.9223, 0.6999], ["O", 0.8617, 0.3858, 0.9645], ["O", 0.1647, 0.9468, 0.8459], ["Al", 0.9059, 0.2674, 0.6984], ["Al", 0.1021, 0.6445, 0.7535], ["Al", 0.6796, 0.938, 0.7019], ["O", 0.252, 0.9937, 0.5385], ["O", 0.071, 0.1013, 0.5843], ["Al", 0.5459, 0.5596, 0.7962], ["O", 0.2234, 0.2886, 0.9566], ["Al", 0.7104, 0.066, 0.8444], ["Al", 0.9512, 0.8893, 0.9138], ["Al", 0.241, 0.629, 0.5791], ["O", 0.8352, 0.9185, 0.7123], ["O", 0.8659, 0.5103, 0.8751], ["O", 0.7338, 0.7028, 0.8826], ["O", 0.6785, 0.3401, 0.9026], ["O", 0.2637, 0.5863, 0.6343], ["O", 0.0936, 0.675, 0.5754], ["O", 0.6267, 0.1094, 0.5847], ["Al", 0.3269, 0.3423, 0.6559], ["Al", 0.5505, 0.4207, 0.7106], ["Al", 0.9982, 0.2591, 0.7785], ["O", 0.8811, 0.1863, 0.7481], ["Al", 0.7296, 0.1205, 0.6294], ["O", 0.2227, 0.0375, 0.9391], ["Al", 0.8349, 0.3629, 0.5394], ["O", 0.721, 0.2552, 0.5199], ["Al", 0.8462, 0.0337, 0.7574], ["Al", 0.4317, 0.8298, 0.7342], ["Al", 0.6689, 0.3259, 0.7971], ["O", 0.4817, 0.6347, 0.6557], ["O", 0.3581, 0.728, 0.5619], ["O", 0.0048, 0.3335, 0.5566], ["O", 0.3812, 0.8631, 0.4769], ["O", 0.0041, 0.2064, 0.6567], ["O", 0.0061, 0.6262, 0.6498], ["O", 0.8239, 0.3167, 0.5975], ["O", 0.2182, 0.2235, 0.8792], ["Al", 0.7641, 0.3793, 0.6447], ["O", 0.6414, 0.9188, 0.8515], ["O", 0.208, 0.5531, 0.7841], ["Al", 0.1265, 0.4116, 0.5341], ["O", 0.8603, 0.9793, 0.9495], ["Al", 0.1371, 0.234, 0.6887], ["O", 0.9913, 0.9598, 0.7682], ["O", 0.169, 0.3749, 0.655], ["O", 0.6124, 0.4104, 0.6589], ["O", 0.0386, 0.9151, 0.6612], ["O", 0.3456, 0.0602, 0.6206], ["O", 0.6222, 0.6222, 0.4863], ["O", 0.8004, 0.3981, 0.7971], ["Al", 0.3062, 0.9398, 0.8196], ["O", 0.8088, 0.6691, 0.7144], ["O", 0.47, 0.9596, 0.5515], ["O", 0.3512, 0.8689, 0.9695], ["O", 0.8414, 0.0353, 0.8156], ["O", 0.2942, 0.2186, 0.6906], ["Al", 0.2331, 0.9162, 0.9], ["O", 0.8893, 0.7437, 0.51], ["O", 0.5514, 0.4133, 0.8155], ["O", 0.0525, 0.6354, 0.8783], ["O", 0.7574, 0.5576, 0.6346], ["O", 0.551, 0.8024, 0.9321], ["O", 0.6044, 0.3022, 0.7435], ["O", 0.2427, 0.3155, 0.5125], ["O", 0.2486, 0.4914, 0.554], ["O", 0.2774, 0.7129, 0.8985], ["O", 0.618, 0.6883, 0.8053], ["O", 0.0122, 0.1722, 0.9515], ["Al", 0.5961, 0.1634, 0.5324], ["O", 0.6606, 0.1395, 0.9791], ["O", 0.0467, 0.5267, 0.5035], ["Al", 0.4035, 0.4047, 0.8341], ["O", 0.7556, 0.4911, 0.5419], ["O", 0.4844, 0.8577, 0.6224], ["O", 0.717, 0.8836, 0.5623], ["Al", 0.5983, 0.9475, 0.591], ["Al", 0.6039, 0.552, 0.6343], ["O", 0.1633, 0.752, 0.7972], ["O", 0.9688, 0.9702, 0.5139], ["O", 0.3997, 0.4408, 0.6951], ["O", 0.0347, 0.3872, 0.8118], ["O", 0.5922, 0.8184, 0.7233], ["O", 0.1676, 0.7502, 0.5007], ["Al", 0.4647, 0.7156, 0.6052], ["Al", 0.8294, 0.3774, 0.906], ["O", 0.1133, 0.1169, 0.4828], ["O", 0.7626, 0.2281, 0.6696], ["O", 0.8782, 0.3625, 0.4804], ["O", 0.0738, 0.1555, 0.8092], ["O", 0.256, 0.4659, 0.868], ["Al", 0.0088, 0.017, 0.8259], ["O", 0.9679, 0.8628, 0.5884], ["O", 0.746, 0.1181, 0.8955], ["Al", 0.5835, 0.1477, 0.7547], ["O", 0.3738, 0.9224, 0.871], ["Al", 0.0416, 0.6789, 0.5206], ["O", 0.9202, 0.7996, 0.8583], ["Al", 0.344, 0.5912, 0.6869], ["Al", 0.0412, 0.7234, 0.8314], ["Al", 0.5502, 0.4192, 0.9212], ["O", 0.5213, 0.2974, 0.9557], ["Al", 0.9108, 0.4816, 0.8206], ["O", 0.8774, 0.4231, 0.6832], ["Al", 0.3482, 0.8653, 0.532], ["O", 0.9739, 0.6162, 0.7951], ["O", 0.98, 0.0206, 0.8831], ["Al", 0.9639, 0.2251, 0.5991], ["O", 0.1042, 0.8445, 0.9226], ["O", 0.4876, 0.4511, 0.5175], ["Al", 0.6208, 0.1868, 0.9246], ["O", 0.6379, 0.1739, 0.81], ["O", 0.7875, 0.7897, 0.7817], ["O", 0.5915, 0.5542, 0.7404], ["O", 0.4039, 0.5737, 0.8182], ["O", 0.3798, 0.8314, 0.7891]]}, "structure_after_r2scan": {"lattice_angstrom": [[11.336, 0.0, 0.0], [0.0, 11.336, 0.0], [0.0, 0.0, 31.093]], "sites_fractional": [["Ga", 0.0042, 0.0143, 0.4559], ["Ga", 0.2272, 0.2246, 0.4609], ["Ga", 0.9765, 0.4623, 0.4532], ["Ga", 0.2578, 0.7764, 0.453], ["Ga", 0.5003, 0.9831, 0.4566], ["Ga", 0.7538, 0.259, 0.4611], ["Ga", 0.5112, 0.5158, 0.4584], ["Ga", 0.7625, 0.7063, 0.4677], ["As", 0.1248, 0.3613, 0.4107], ["As", 0.3727, 0.1197, 0.4143], ["As", 0.1193, 0.8827, 0.4083], ["As", 0.3693, 0.624, 0.4138], ["As", 0.621, 0.3737, 0.4135], ["As", 0.8633, 0.1235, 0.4131], ["As", 0.6381, 0.857, 0.4171], ["As", 0.8768, 0.6128, 0.411], ["Ga", 0.9946, 0.2436, 0.3653], ["Ga", 0.2504, 0.0042, 0.3645], ["Ga", 0.9985, 0.7484, 0.3652], ["Ga", 0.2477, 0.4957, 0.3662], ["Ga", 0.4956, 0.2472, 0.367], ["Ga", 0.7444, 0.9915, 0.3673], ["Ga", 0.5034, 0.7476, 0.3678], ["Ga", 0.7446, 0.4953, 0.3651], ["As", 0.125, 0.125, 0.319], ["As", 0.375, 0.375, 0.319], ["As", 0.125, 0.625, 0.319], ["As", 0.375, 0.875, 0.319], ["As", 0.625, 0.125, 0.319], ["As", 0.875, 0.375, 0.319], ["As", 0.625, 0.625, 0.319], ["As", 0.875, 0.875, 0.319], ["Ga", 0.0, 0.0, 0.2735], ["Ga", 0.25, 0.25, 0.2735], ["Ga", 0.0, 0.5, 0.2735], ["Ga", 0.25, 0.75, 0.2735], ["Ga", 0.5, 0.0, 0.2735], ["Ga", 0.75, 0.25, 0.2735], ["Ga", 0.5, 0.5, 0.2735], ["Ga", 0.75, 0.75, 0.2735], ["As", 0.125, 0.375, 0.2279], ["As", 0.375, 0.125, 0.2279], ["As", 0.125, 0.875, 0.2279], ["As", 0.375, 0.625, 0.2279], ["As", 0.625, 0.375, 0.2279], ["As", 0.875, 0.125, 0.2279], ["As", 0.625, 0.875, 0.2279], ["As", 0.875, 0.625, 0.2279], ["Ga", 0.0, 0.25, 0.1823], ["Ga", 0.25, 0.0, 0.1823], ["Ga", 0.0, 0.75, 0.1823], ["Ga", 0.25, 0.5, 0.1823], ["Ga", 0.5, 0.25, 0.1823], ["Ga", 0.75, 0.0, 0.1823], ["Ga", 0.5, 0.75, 0.1823], ["Ga", 0.75, 0.5, 0.1823], ["As", 0.125, 0.125, 0.1367], ["As", 0.375, 0.375, 0.1367], ["As", 0.125, 0.625, 0.1367], ["As", 0.375, 0.875, 0.1367], ["As", 0.625, 0.125, 0.1367], ["As", 0.875, 0.375, 0.1367], ["As", 0.625, 0.625, 0.1367], ["As", 0.875, 0.875, 0.1367], ["Ga", 0.0004, 0.0026, 0.0894], ["Ga", 0.247, 0.2543, 0.0884], ["Ga", 0.0016, 0.4979, 0.0897], ["Ga", 0.2504, 0.7513, 0.088], ["Ga", 0.5024, 0.9989, 0.0904], ["Ga", 0.7529, 0.25, 0.0928], ["Ga", 0.4969, 0.5058, 0.089], ["Ga", 0.7464, 0.7516, 0.0892], ["As", 0.1244, 0.3834, 0.0393], ["As", 0.382, 0.1286, 0.0445], ["As", 0.1164, 0.8732, 0.0413], ["As", 0.3851, 0.6373, 0.0389], ["As", 0.6324, 0.3767, 0.0481], ["As", 0.883, 0.1417, 0.0457], ["As", 0.6352, 0.8857, 0.0407], ["As", 0.8665, 0.6175, 0.0433], ["Ga", 0.9751, 0.2835, 0.9927], ["Ga", 0.267, 0.9911, 0.0027], ["Ga", 0.0014, 0.7211, 0.9973], ["Ga", 0.242, 0.5226, 0.9956], ["Ga", 0.5429, 0.2252, 0.0047], ["Ga", 0.769, 0.0188, 0.9975], ["Ga", 0.4925, 0.7965, 0.9907], ["Ga", 0.7563, 0.4815, 0.9955], ["Al", 0.3738, 0.3673, 0.5467], ["O", 0.1896, 0.6015, 0.7049], ["Al", 0.1741, 0.1733, 0.9349], ["O", 0.0474, 0.7836, 0.7288], ["O", 0.6893, 0.0509, 0.7416], ["O", 0.6668, 0.9871, 0.6484], ["O", 0.5092, 0.5742, 0.8978], ["O", 0.945, 0.7405, 0.9382], ["Al", 0.6234, 0.5369, 0.5335], ["Al", 0.3769, 0.0807, 0.5727], ["Al", 0.2974, 0.3545, 0.9141], ["Al", 0.3245, 0.6689, 0.7852], ["Al", 0.9918, 0.9995, 0.6178], ["Al", 0.7488, 0.7911, 0.8321], ["Al", 0.6249, 0.6661, 0.9171], ["O", 0.9335, 0.2891, 0.8809], ["O", 0.6598, 0.5428, 0.9524], ["Al", 0.082, 0.9444, 0.7154], ["Al", 0.6863, 0.7023, 0.7479], ["Al", 0.3369, 0.0792, 0.6937], ["O", 0.389, 0.6847, 0.7321], ["O", 0.5925, 0.0864, 0.4848], ["Al", 0.0723, 0.7761, 0.6221], ["O", 0.3262, 0.4929, 0.9458], ["O", 0.1775, 0.0692, 0.7062], ["O", 0.0644, 0.2963, 0.7285], ["O", 0.2287, 0.809, 0.6212], ["O", 0.5602, 0.0787, 0.8928], ["Al", 0.532, 0.9281, 0.8881], ["Al", 0.8734, 0.5797, 0.6717], ["O", 0.295, 0.3253, 0.8103], ["O", 0.8705, 0.0884, 0.6069], ["Al", 0.8948, 0.8001, 0.7344], ["Al", 0.1369, 0.5374, 0.6585], ["O", 0.4563, 0.0917, 0.7292], ["Al", 0.9006, 0.6739, 0.887], ["O", 0.5764, 0.6045, 0.5811], ["O", 0.3155, 0.069, 0.8143], ["Al", 0.1105, 0.0408, 0.5341], ["O", 0.3935, 0.3653, 0.6022], ["O", 0.4372, 0.2053, 0.544], ["Al", 0.1305, 0.7012, 0.9223], ["O", 0.4382, 0.3605, 0.8868], ["Al", 0.3519, 0.5836, 0.9001], ["O", 0.1226, 0.6253, 0.9728], ["Al", 0.3472, 0.8943, 0.6394], ["Al", 0.1875, 0.4419, 0.8177], ["Al", 0.8689, 0.8713, 0.5451], ["Al", 0.2353, 0.1865, 0.8298], ["Al", 0.9229, 0.1517, 0.9027], ["O", 0.3556, 0.9088, 0.6956], ["O", 0.8664, 0.3899, 0.9629], ["O", 0.1318, 0.9071, 0.8352], ["Al", 0.9152, 0.2696, 0.699], ["Al", 0.1146, 0.646, 0.7534], ["Al", 0.6852, 0.941, 0.7016], ["O", 0.2576, 0.9929, 0.545], ["O", 0.0746, 0.1025, 0.5837], ["Al", 0.5652, 0.5586, 0.7975], ["O", 0.2402, 0.2896, 0.9614], ["Al", 0.7084, 0.0666, 0.8476], ["Al", 0.9752, 0.905, 0.9237], ["Al", 0.245, 0.6331, 0.5783], ["O", 0.8411, 0.9294, 0.7086], ["O", 0.8813, 0.5209, 0.8725], ["O", 0.7423, 0.7049, 0.8847], ["O", 0.6892, 0.346, 0.8993], ["O", 0.2725, 0.5848, 0.6323], ["O", 0.0935, 0.6718, 0.5743], ["O", 0.6301, 0.111, 0.5856], ["Al", 0.3284, 0.363, 0.6516], ["Al", 0.5516, 0.4223, 0.7117], ["Al", 0.0105, 0.2585, 0.7795], ["O", 0.8834, 0.1976, 0.7504], ["Al", 0.7339, 0.1219, 0.6295], ["O", 0.2417, 0.0384, 0.9459], ["Al", 0.8376, 0.3596, 0.5396], ["O", 0.7175, 0.2546, 0.5196], ["Al", 0.8445, 0.0423, 0.758], ["Al", 0.4385, 0.8346, 0.7357], ["Al", 0.6779, 0.3249, 0.7959], ["O", 0.4879, 0.6327, 0.653], ["O", 0.3669, 0.7249, 0.5594], ["O", 0.0099, 0.3296, 0.5553], ["O", 0.3821, 0.8692, 0.478], ["O", 0.0113, 0.2124, 0.6555], ["O", 0.0106, 0.6333, 0.6505], ["O", 0.828, 0.316, 0.5967], ["O", 0.2212, 0.2302, 0.8845], ["Al", 0.7697, 0.378, 0.6454], ["O", 0.6535, 0.912, 0.8498], ["O", 0.2209, 0.5417, 0.779], ["Al", 0.1294, 0.4121, 0.5324], ["O", 0.8758, 0.959, 0.9608], ["Al", 0.1472, 0.2355, 0.6859], ["O", 0.9974, 0.9832, 0.7633], ["O", 0.169, 0.387, 0.6549], ["O", 0.6165, 0.411, 0.6597], ["O", 0.0478, 0.914, 0.6597], ["O", 0.3536, 0.0475, 0.6282], ["O", 0.6252, 0.6239, 0.4849], ["O", 0.8037, 0.4099, 0.7965], ["Al", 0.2957, 0.9232, 0.8247], ["O", 0.8143, 0.6757, 0.7113], ["O", 0.4742, 0.9641, 0.5541], ["O", 0.3581, 0.8741, 0.9749], ["O", 0.8451, 0.0403, 0.8168], ["O", 0.3034, 0.2287, 0.6784], ["Al", 0.2814, 0.8857, 0.9233], ["O", 0.8911, 0.7411, 0.5103], ["O", 0.5633, 0.4139, 0.8171], ["O", 0.0668, 0.6598, 0.874], ["O", 0.7642, 0.5506, 0.6338], ["O", 0.5575, 0.8043, 0.9321], ["O", 0.6008, 0.3031, 0.744], ["O", 0.2445, 0.3149, 0.5105], ["O", 0.2504, 0.494, 0.5521], ["O", 0.2845, 0.7168, 0.9109], ["O", 0.6508, 0.6801, 0.8056], ["O", 0.0201, 0.1776, 0.9497], ["Al", 0.5922, 0.1634, 0.5334], ["O", 0.6574, 0.1269, 0.977], ["O", 0.0496, 0.5256, 0.5025], ["Al", 0.4117, 0.412, 0.8344], ["O", 0.7634, 0.4912, 0.5393], ["O", 0.4932, 0.8471, 0.6201], ["O", 0.7236, 0.8852, 0.5615], ["Al", 0.6058, 0.9472, 0.5922], ["Al", 0.6103, 0.5502, 0.6338], ["O", 0.1864, 0.7412, 0.7926], ["O", 0.9733, 0.9695, 0.5138], ["O", 0.4023, 0.447, 0.6944], ["O", 0.0425, 0.3917, 0.8099], ["O", 0.5959, 0.8214, 0.7234], ["O", 0.1676, 0.7528, 0.5002], ["Al", 0.4728, 0.7048, 0.6018], ["Al", 0.84, 0.3903, 0.902], ["O", 0.1211, 0.1121, 0.4825], ["O", 0.7727, 0.2292, 0.6694], ["O", 0.8824, 0.3531, 0.4802], ["O", 0.0838, 0.1569, 0.8133], ["O", 0.2613, 0.4805, 0.8684], ["Al", 0.0119, 0.0138, 0.8239], ["O", 0.9711, 0.8638, 0.5886], ["O", 0.7705, 0.1247, 0.8974], ["Al", 0.5759, 0.148, 0.7551], ["O", 0.3758, 0.9083, 0.8777], ["Al", 0.043, 0.6779, 0.5199], ["O", 0.9112, 0.7968, 0.8485], ["Al", 0.3516, 0.5976, 0.6865], ["Al", 0.0624, 0.7565, 0.828], ["Al", 0.5607, 0.423, 0.9183], ["O", 0.5365, 0.2961, 0.9525], ["Al", 0.9216, 0.4916, 0.8159], ["O", 0.884, 0.4237, 0.684], ["Al", 0.3574, 0.8706, 0.5341], ["O", 0.9871, 0.6218, 0.7907], ["O", 0.9894, 0.0211, 0.8845], ["Al", 0.9674, 0.2246, 0.5992], ["O", 0.1251, 0.8568, 0.9295], ["O", 0.4921, 0.4518, 0.5154], ["Al", 0.6384, 0.189, 0.922], ["O", 0.642, 0.1752, 0.8102], ["O", 0.792, 0.8077, 0.7761], ["O", 0.6021, 0.5527, 0.741], ["O", 0.4192, 0.5744, 0.8161], ["O", 0.3886, 0.8325, 0.7906]]}, "definitions": "The barrier for holes is the channel's valence edge less the insulator's, and that for electrons is the insulator's conduction edge less the channel's. By our own rule, the glass's valence edge passes over one filled level for every 20 anions, which in oxides usually puts it 0.2 to 0.7 eV under the highest, and with nitrogen can put it further. Its conduction edge passes over up to as many empty levels that are spread over fewer than ten atoms.", "run_times": ["r²SCAN and HSE06 on the channel's crystal in our DFT code (8 atoms): 46 s on 16 vCPUs (Intel Xeon).", "melt, quench and vibrations of the glass with PET-MAD, 6 runs (125 atoms): 1,840 to 2,189 s each on 4 vCPUs (Intel Xeon).", "r²SCAN relaxation of the glass in our DFT code, 6 runs (125 atoms): 111 to 282 s each on 16 vCPUs (AMD EPYC, Intel Xeon).", "levels of the glass in our DFT code, once with HSE06 and twice with dielectric-dependent PBE0, 6 runs (125 atoms): 141 to 354 s each on 16 vCPUs (AMD EPYC, Intel Xeon).", "melt and quench of the insulator on the channel with PET-MAD, 10 runs (255 atoms): 666 to 1,733 s each on 16 vCPUs (AMD EPYC, Intel Xeon).", "r²SCAN dynamics of the stack in our DFT code, 390 runs (255 atoms): 588 to 5,120 s each on 16 vCPUs (AMD EPYC, Intel Xeon).", "r²SCAN relaxation of the stack in our DFT code, 20 runs (255 atoms): 147 to 330 s each on 16 vCPUs (AMD EPYC, Intel Xeon)."]}